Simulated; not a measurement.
{"reaction": "Ni(dmamp)2 + H2O → Ni(OH)(dmamp) + Hdmamp", "what": "Exchange of dmamp in bis(1-dimethylamino-2-methyl-2-propoxo)nickel with H2O, in the gas", "ligands": {"dmamp": "1-dimethylamino-2-methyl-2-propoxo", "OH": "hydroxo"}, "about": "Each species is calculated as one uncharged molecule in vacuum, in its lowest form found, whatever its form in a real solid, liquid or vapour. Molecules are chosen to fill series, and some have never been made.", "series": ["Exchange of dmamp in M(dmamp)2 with H2O, in the gas", "Exchange of X in NiX2 with H2O, in the gas", "Exchange of dmamp in Ni(dmamp)2 with a co-reactant, in the gas"], "method": {"program": "The DFT code, in Gaussian basis sets, with all electrons and scalar relativity (X2C).", "structures": "Shapes, conformers and spins were searched with the learned potential OrbMol-v2. The lowest few of each spin were then relaxed in PBE0-D3(BJ), which also gave the harmonic vibrations. That used x2c-TZVPPall on C and H, and the energies' basis on other atoms.", "energies": "Single points on those structures, each with a search for lower electronic states, in x2c-TZVPPall (quadruple zeta from K on) with added diffuse functions, and with no counterpoise correction. Open shells are unrestricted, and so is a singlet where that lowers it. Each species has the spin that is lowest in ωB97M-V, which is the main method. ωB97M(2) is a double hybrid. Its second-order term can fail badly for a partly filled d shell, above all in the first row.", "thermal_terms": "An ideal gas at 1 bar, of rigid rotors with PBE0-D3(BJ)'s unscaled harmonic vibrations. The entropy of modes under about 100 cm⁻¹ is damped by Grimme's formula. Only one conformer counts, so entropies and free energies of floppy molecules are rough. All the methods share these terms, and the spin–orbit shift.", "charges_and_bond_orders": "Intrinsic charges and spin populations come from the DFT code's own form of intrinsic atomic orbitals, and bond orders are Wiberg–Mayer indices in similar orbitals.", "spin_orbit_coupling": "Only degenerate radicals' first-order lowering is counted, from their PBE0 orbitals, or for a free atom from the DFT code's built-in PBE atom."}, "check_against_measurements": "This reaction counts as unchecked, as the check had too few cases like it. On 30 measured exchange enthalpies (nearly all the mean, per ligand, of replacing all of a centre's halides, methyls or hydrides with HF or water), ωB97M-V is off by a mean of 5 kJ/mol (11%), and passes the marks that were set beforehand.", "check_of_the_search": "Of 139 random reactions that were searched again, with 2.5 times the effort and other random starts, 0 of 263 species and 2 of 32 saddles came out over 4 kJ/mol lower. The largest fall in a barrier was 41 kJ/mol (13%). The reaction enthalpies moved by a mean of 0.1 kJ/mol (0.04%). That leaves out 1 whose repeat hadn't ended.", "doubts": ["Some of these results are doubtful; see the notes after them."], "products_less_reactants": {"enthalpy_at_298_K_kJ_per_mol": {"ωB97M-V": 90.8, "PBE0-D3(BJ)": 75.7, "r²SCAN-D4": 94.3, "ωB97M(2)": 145.8}, "agreement": "The 4 values agree on its sign. They span 70 kJ/mol, or 77% of ωB97M-V's.", "its_parts_kJ_per_mol": {"ωB97M-V electronic energy": 91.8, "spin–orbit shift": 0.0, "PBE0-D3(BJ) zero-point energy": 0.3, "heating to 298 K": -1.4}, "PBE0-D3(BJ)_entropy_at_298_K_J_per_mol_K": 94, "ωB97M-V_Gibbs_energy_at_1_bar_kJ_per_mol": {"298 K": 63, "500 K": 44, "700 K": 25}, "D3(BJ)_dispersion's_part_of_PBE0's_value_kJ_per_mol": 22.3}, "barrier": {"path": "One step, in the reactant's spin, in which one molecule of the co-reactant binds to the centre, and passes a hydrogen to the leaving ligand's donor atom. No other mechanism was searched, and one may be faster. No saddle in the product's spin was searched, nor the crossing to it, so the real rate may be higher or lower by powers of ten. Any complex of the two reactants isn't calculated here. Where a Lewis acid meets a base such as NH3 or H2O, the barrier from their complex can be higher by 100 kJ/mol or more.", "search": "It's the lowest found in 24 tries with the learned potential OrbMol-v2, refined in PBE0-D3(BJ). It was followed downhill to both sides in PBE0-D3(BJ) too.", "check_against_measurements": "This kind of step is unchecked, as the check had no such case. A check on 9 measured activation energies (of β-hydride elimination from alkyls of B, Al and Ga, and of the decay of SiH4, Si2H6 and GeH4) missed its marks, as only 5 gave a saddle in PBE0. With ωB97M-V added for such saddles, 9 of the same cases give one, and ωB97M-V is off by a mean of 10 kJ/mol (6.3%), and most on Si2H6, whose saddle lies under its products. Its changes between like molecules are 83% off, and too few are clear for a verdict.", "notes": ["The saddle is a singlet, and leads to products of that spin or to their complex. Reaching the triplet product needs a change of spin, and a saddle in that spin may lie lower.", "In enthalpy the saddle lies below the separate products, so parting those takes more than this barrier."], "from_the_separate_reactants_to_the_saddle_without_tunnelling": {"enthalpy_at_298_K_kJ_per_mol": {"ωB97M-V": 31.9, "PBE0-D3(BJ)": 23.7, "r²SCAN-D4": 35.0, "ωB97M(2)": 75.0}, "agreement": "The 4 values agree on its sign. They span 51 kJ/mol, or 161% of ωB97M-V's.", "its_parts_kJ_per_mol": {"ωB97M-V electronic energy": 36.1, "spin–orbit shift": 0.0, "PBE0-D3(BJ) zero-point energy": 0.5, "heating to 298 K": -4.7}, "PBE0-D3(BJ)_entropy_at_298_K_J_per_mol_K": -148, "ωB97M-V_Gibbs_energy_at_1_bar_kJ_per_mol": {"298 K": 76, "500 K": 107, "700 K": 137}, "D3(BJ)_dispersion's_part_of_PBE0's_value_kJ_per_mol": -10.5}, "saddle_in_PBE0-D3(BJ)": {"imaginary_wavenumber_cm⁻¹": 259, "breaking": [{"bond": "O–H", "length_Å": 1.342, "order": 0.33}, {"bond": "Ni–O", "length_Å": 2.152, "order": 0.18}], "forming": [{"bond": "O–H", "length_Å": 1.096, "order": 0.53}, {"bond": "Ni–O", "length_Å": 2.108, "order": 0.22}], "moving_hydrogen's_intrinsic_charge_e": 0.35, "centre's_intrinsic_charge_e": 1.14, "atoms_Å": "Ni 0.000 0.000 0.000; O 1.705 0.625 -0.375; C 1.897 1.251 -1.598; C 2.255 2.721 -1.370; C 3.055 0.590 -2.351; C 0.579 1.214 -2.410; N -0.296 0.106 -1.997; C 0.151 -1.186 -2.520; C -1.667 0.343 -2.439; H 1.480 3.195 -0.764; H 3.201 2.787 -0.830; H 2.354 3.271 -2.310; H 3.951 0.642 -1.730; H 2.859 -0.461 -2.561; H 3.261 1.096 -3.297; H 0.021 2.129 -2.201; H 0.758 1.173 -3.493; H 0.184 -1.170 -3.618; H 1.139 -1.418 -2.134; H -0.544 -1.956 -2.187; H -2.310 -0.444 -2.047; H -2.012 1.304 -2.064; H -1.728 0.349 -3.534; O -1.521 -1.494 0.291; C -1.233 -2.220 1.468; C -0.376 -3.410 1.061; C -2.530 -2.717 2.095; C -0.563 -1.276 2.483; N 0.514 -0.442 1.920; C 0.595 0.834 2.640; C 1.822 -1.097 1.999; H -0.976 -4.095 0.460; H 0.001 -3.953 1.930; H 0.467 -3.093 0.448; H -2.341 -3.280 3.012; H -3.051 -3.367 1.392; H -3.182 -1.875 2.334; H -1.336 -0.589 2.828; H -0.194 -1.836 3.351; H 1.391 1.428 2.194; H 0.817 0.666 3.702; H -0.351 1.359 2.529; H 2.114 -1.231 3.048; H 1.795 -2.070 1.520; H 2.549 -0.475 1.481; O -1.801 0.807 0.742; H -1.939 -0.512 0.536; H -2.347 1.362 0.188"}}, "rates": {"method": "Transition-state theory for this one path, with no tunnelling or recrossing, for a free precursor molecule in 100 Pa of the co-reactant. It's capped where the step or its reverse would outrun the collisions of hard spheres 5 Å across. Where the two bind by over about 90 kJ/mol, most of the precursor can be held as their complex, and reacts more slowly than this. No saddle in the product's spin was searched, nor the crossing to it, so the real rate may be higher or lower by powers of ten. It's the forward rate alone, in the high-pressure limit, so a small molecule at a reactor's pressure can be far slower, and a surface far faster. The rates aren't checked against measurements, and an error of 10 kJ/mol changes one 8-fold at 300 °C. The methods share their entropies, whose error can be tenfold too, and isn't in the spread.", "200 °C": {"log10_of_the_rate_per_s": {"ωB97M-V": -1.3, "PBE0-D3(BJ)": -0.4, "r²SCAN-D4": -1.7, "ωB97M(2)": -6.1}, "spread_across_methods_in_powers_of_ten": 5.7, "in_ωB97M-V": {"set_by": "the saddle", "ΔH_kJ_per_mol": 32, "log10_of_the_prefactor_of_exp(−ΔH/RT)_per_s": 2.2}}, "300 °C": {"log10_of_the_rate_per_s": {"ωB97M-V": -0.7, "PBE0-D3(BJ)": 0.1, "r²SCAN-D4": -0.9, "ωB97M(2)": -4.6}, "spread_across_methods_in_powers_of_ten": 4.7, "in_ωB97M-V": {"set_by": "the saddle", "ΔH_kJ_per_mol": 32, "log10_of_the_prefactor_of_exp(−ΔH/RT)_per_s": 2.3}}, "400 °C": {"log10_of_the_rate_per_s": {"ωB97M-V": -0.2, "PBE0-D3(BJ)": 0.5, "r²SCAN-D4": -0.4, "ωB97M(2)": -3.5}, "spread_across_methods_in_powers_of_ten": 4.0, "in_ωB97M-V": {"set_by": "the saddle", "ΔH_kJ_per_mol": 33, "log10_of_the_prefactor_of_exp(−ΔH/RT)_per_s": 2.4}}}, "species": [{"species": "Ni(dmamp)2", "name": "bis(1-dimethylamino-2-methyl-2-propoxo)nickel", "formula": "C12H28N2NiO2", "spin": "singlet", "spins_tried": ["singlet", "triplet"], "electronic_energies_of_other_low_spins_over_this_one_kJ_per_mol": {"triplet": {"ωB97M-V": 19.2, "PBE0-D3(BJ)": 8.6, "r²SCAN-D4": 24.3, "ωB97M(2)": 71.0}}, "starts_relaxed": {"by the learned potential": 66, "by DFT, until clearly higher": 4}, "in_PBE0-D3(BJ)": {"bonds_to_the_centre": [{"ligand": "dmamp", "count": 2, "binds": "by 2 of its 2 possible donor atoms", "distances_Å": {"Ni–O": 1.832, "Ni–N": 1.949}, "sum_of_those_bonds'_orders": 0.81, "ligand's_intrinsic_charge_e": -0.47}], "angles_degrees": {"N–Ni–N": [179], "N–Ni–O": [88, 92], "O–Ni–O": [178]}, "centre's_charge_e": {"intrinsic": 0.95, "Bader": 1.0}, "dipole_moment_D": 0.21, "highest_filled_level_eV": -5.3, "orbital_gap_eV": 5.03, "zero_point_energy_kJ_per_mol": 1057.6, "entropy_at_298_K_J_per_mol_K": 588, "strongest_harmonic_infrared_bands_[cm⁻¹,km/mol]": [[690, 108], [1238, 150], [3017, 191], [3032, 172], [3121, 184]], "atoms_Å": "Ni 0.000 0.000 0.000; O 1.296 1.284 -0.172; C 1.716 1.441 -1.487; C 2.318 2.831 -1.665; C 2.778 0.395 -1.840; C 0.465 1.338 -2.367; N -0.419 0.250 -1.887; C -0.217 -0.998 -2.632; C -1.831 0.629 -2.009; H 1.589 3.592 -1.383; H 3.186 2.934 -1.012; H 2.639 3.011 -2.695; H 3.672 0.585 -1.242; H 2.433 -0.609 -1.590; H 3.059 0.421 -2.896; H -0.087 2.271 -2.248; H 0.682 1.207 -3.434; H -0.519 -0.865 -3.678; H 0.829 -1.289 -2.605; H -0.817 -1.775 -2.165; H -2.440 -0.169 -1.588; H -2.010 1.544 -1.448; H -2.095 0.794 -3.061; O -1.333 -1.242 0.185; C -1.133 -2.077 1.278; C -0.186 -3.224 0.910; C -2.469 -2.667 1.718; C -0.592 -1.200 2.413; N 0.406 -0.236 1.892; C 0.282 1.062 2.565; C 1.783 -0.711 2.071; H -0.673 -3.858 0.166; H 0.077 -3.845 1.771; H 0.729 -2.842 0.456; H -2.364 -3.311 2.595; H -2.887 -3.260 0.904; H -3.172 -1.865 1.950; H -1.431 -0.616 2.793; H -0.169 -1.768 3.249; H 0.986 1.755 2.109; H 0.488 0.960 3.637; H -0.728 1.445 2.430; H 2.023 -0.777 3.139; H 1.904 -1.694 1.625; H 2.452 -0.009 1.578"}}, {"species": "H2O", "name": "water", "formula": "H2O", "smiles": "O", "spin": "singlet"}, {"species": "Ni(OH)(dmamp)", "name": "(1-dimethylamino-2-methyl-2-propoxo)(hydroxo)nickel", "formula": "C6H15NNiO2", "spin": "triplet", "⟨S²⟩_in_ωB97M-V": 2.008, "spins_tried": ["singlet", "triplet"], "electronic_energies_of_other_low_spins_over_this_one_kJ_per_mol": {"broken-symmetry singlet (a mixture of spins, with ⟨S²⟩ = 0.85 in ωB97M-V)": {"ωB97M-V": 48.6, "PBE0-D3(BJ)": 47.2, "r²SCAN-D4": 49.5, "ωB97M(2)": 36.0}}, "starts_relaxed": {"by the learned potential": 66, "by DFT, until clearly higher": 4}, "in_PBE0-D3(BJ)": {"bonds_to_the_centre": [{"ligand": "OH", "count": 1, "distances_Å": {"Ni–O": 1.784}, "bond_order": 0.59, "relaxed_force_constant_N_per_m": 323, "ligand's_intrinsic_charge_e": -0.67}, {"ligand": "dmamp", "count": 1, "binds": "by 2 of its 2 possible donor atoms", "distances_Å": {"Ni–O": 1.782, "Ni–N": 2.064}, "sum_of_those_bonds'_orders": 0.85, "ligand's_intrinsic_charge_e": -0.5}], "angles_degrees": {"N–Ni–O": [89, 99], "O–Ni–O": [172]}, "centre's_charge_e": {"intrinsic": 1.17, "Bader": 1.13}, "centre's_intrinsic_spin_population": 1.64, "dipole_moment_D": 2.76, "highest_filled_level_eV": -6.64, "orbital_gap_eV": 5.24, "zero_point_energy_kJ_per_mol": 562.7, "entropy_at_298_K_J_per_mol_K": 468, "strongest_harmonic_infrared_bands_[cm⁻¹,km/mol]": [[389, 72], [713, 113], [763, 129], [1234, 64], [3012, 79]], "atoms_Å": "Ni 0.000 0.000 0.000; O -0.018 -1.283 -1.240; H -0.870 -1.651 -1.474; O -0.213 1.194 1.306; C 0.954 1.687 1.899; C 1.223 0.921 3.194; C 0.759 3.162 2.231; C 2.114 1.585 0.884; N 2.029 0.376 0.046; C 2.523 0.618 -1.309; C 2.737 -0.771 0.612; H 0.410 1.114 3.895; H 2.163 1.228 3.660; H 1.250 -0.155 3.022; H 1.663 3.603 2.660; H -0.053 3.270 2.951; H 0.491 3.716 1.330; H 2.024 2.437 0.208; H 3.096 1.650 1.369; H 2.350 -0.272 -1.911; H 3.595 0.857 -1.301; H 1.979 1.449 -1.756; H 3.817 -0.579 0.649; H 2.385 -0.976 1.619; H 2.545 -1.644 -0.009"}}, {"species": "Hdmamp", "name": "1-dimethylamino-2-methyl-2-propanol", "formula": "C6H15NO", "smiles": "CN(C)CC(C)(C)O", "spin": "singlet"}], "notes_on_the_results": {"doubts": ["The reaction energy by ωB97M(2) lies 51 kJ/mol outside the range of ωB97M-V, PBE0-D3(BJ) and r²SCAN-D4. Either side may be wrong, as where one determinant describes a species badly.", "The barrier by ωB97M(2) lies 40 kJ/mol outside the range of ωB97M-V, PBE0-D3(BJ) and r²SCAN-D4. Either side may be wrong, as where one determinant describes a species badly.", "In ωB97M-V the triplet of Ni(dmamp)2 is only 19 kJ/mol higher, which is too little to be sure of its spin.", "In ωB97M-V, the saddle is a mixture of spins (⟨S²⟩ is 0.82, against 0.00 for a pure singlet), and its energy isn't corrected for that.", "The DFT code warned of Ni(dmamp)2 in r²SCAN-D4 (unstable start), so that method's value is less sure."]}, "run_times": ["search over shapes, conformers and spins, with the learned potential OrbMol-v2, 4 runs (3 to 45 atoms): 13 to 785 s each on 4 vCPUs (AMD EPYC).", "PBE0-D3(BJ) relaxations and vibrations, in the DFT code (45 atoms): 7,834 s on 16 vCPUs (AMD EPYC).", "single points in four functionals, with PBE0's charges and bond orders, in the DFT code, 2 runs (45 atoms): 642 to 943 s each on 16 vCPUs (AMD EPYC).", "PBE0-D3(BJ) relaxations and vibrations, in the DFT code (3 atoms): 7 s on 4 vCPUs (AMD EPYC).", "single points in four functionals, with PBE0's charges and bond orders, in the DFT code (3 atoms): 13 s on 4 vCPUs (AMD EPYC).", "PBE0-D3(BJ) relaxations and vibrations, in the DFT code, 2 runs (23 to 25 atoms): 56 to 2,175 s each on 8 vCPUs (AMD EPYC).", "single points in four functionals, with PBE0's charges and bond orders, in the DFT code, 3 runs (23 to 25 atoms): 85 to 1,019 s each on 8 vCPUs (AMD EPYC).", "search for the saddle point, with the learned potential OrbMol-v2 (48 atoms): 2,702 s on 4 vCPUs (AMD EPYC).", "PBE0-D3(BJ) saddle search and vibrations, in the DFT code (48 atoms): 3,179 s on 32 vCPUs (AMD EPYC).", "single points in four functionals, with PBE0's charges and bond orders, in the DFT code (48 atoms): 604 s on 32 vCPUs (AMD EPYC)."]}